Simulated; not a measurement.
{"formula": "BiGaTeO6", "space_group": "P312", "property": "phonon spectrum", "method": {"name": "harmonic phonons by finite displacements in r²SCAN", "program": "The DFT code for the forces and phonopy 4.13 for the interpolation, with our own scripts for the force constants and sums", "known_error": "In our tests of r²SCAN on insulators without moments, the highest optical frequency at Γ, without any longitudinal shift, was typically 1.3% from the measured one (91 crystals) and the entropy at 298 K 1.2% (62), with nine in ten within about 6 and 4%, but one soft polar mode was 30% too low."}, "notes": ["The force constants are from frozen waves at 8 distinct wavevectors, on a superlattice that is at least 14 Å across.", "The LO–TO splitting is from Born charges and ε∞ found by perturbation theory with r²SCAN.", "The optical frequencies at Γ are without the shift of the longitudinal modes.", "The sums over the modes are given whether or not the crystal survives to each temperature, and leave out anharmonicity and thermal expansion.", "An instability between the calculated wavevectors could be missed, as could a weak one to a uniform strain.", "The Debye temperature is that of a Debye spectrum with the same mean frequency, and can lie far from the usual one, which rests on the sound waves.", "The dispersion's lines are in the reciprocal axes of the conventional cell, and run from Γ up to the wave that doubles the primitive cell. A point with * is interpolated, which is least sure for the lowest branches, and can make a real mode imaginary. At ζ = 0 the longitudinal modes have their shift for that direction.", "The vibrations are calculated without spin–orbit coupling, which can shift them with such heavy atoms.", "The remaining notes are on the crystal's structure and ground state.", "With spin–orbit coupling a gap in r²SCAN is usually too narrow, so it needn't be nearer the real one than the gap without."], "structure": {"cell": {"a": 5.163, "c": 5.01}, "sites": [["Bi", "1a", 0, 0, 0], ["Ga", "1d", "1/3", "2/3", 0.5], ["Te", "1f", "2/3", "1/3", 0.5], ["O", "6l", 0.3741, 0.0073, 0.2854]], "relaxed_in": "r²SCAN", "starting_structure": "a calculated one from the Open Quantum Materials Database"}, "values": {"has_imaginary_modes": false, "highest_frequency_cm-1": 724, "optical_frequencies_at_gamma_cm-1": [102, 102, 105, 152, 229, 229, 240, 291, 291, 311, 311, 346, 384, 384, 439, 499, 499, 541, 541, 601, 601, 675, 675, 705], "highest_longitudinal_frequency_at_gamma_cm-1": 724, "frequencies_at_zone_boundary_cm-1": {"L": [48, 79, 88, 89, 124, 141, 185, 219, 223, 235, 254, 283, 288, 339, 360, 405, 439, 467, 501, 520, 548, 596, 614, 628, 641, 702, 702], "M": [69, 76, 80, 93, 121, 141, 201, 202, 236, 254, 265, 286, 301, 326, 361, 417, 446, 459, 493, 537, 571, 611, 619, 623, 640, 696, 709], "A": [77, 77, 97, 97, 130, 149, 159, 205, 205, 294, 294, 302, 320, 329, 329, 413, 413, 511, 511, 538, 589, 589, 595, 636, 636, 695, 720]}, "dispersion_cm-1": {"(ζ, 0, 0)": {"ζ = 0": [0, 0, 0, 102, 105, 137, 152, 229, 229, 240, 291, 304, 311, 318, 346, 384, 434, 439, 499, 540, 541, 601, 601, 620, 675, 705, 724], "ζ = 1/4*": [38, 56, 92, 104, 113, 142, 147, 200, 231, 258, 293, 296, 318, 325, 336, 408, 440, 443, 498, 539, 559, 600, 609, 620, 662, 702, 715], "ζ = 1/2": [69, 76, 80, 93, 121, 141, 201, 202, 236, 254, 265, 286, 301, 326, 361, 417, 446, 459, 493, 537, 571, 611, 619, 623, 640, 696, 709]}, "(ζ, ζ, 0)": {"ζ = 0": [0, 0, 0, 102, 105, 137, 152, 229, 229, 240, 291, 304, 311, 318, 346, 384, 434, 439, 499, 540, 541, 601, 601, 620, 675, 705, 724], "ζ = 1/3*": [73, 83, 84, 113, 124, 124, 201, 201, 238, 254, 284, 296, 299, 313, 359, 440, 443, 451, 495, 518, 594, 602, 603, 628, 648, 691, 711], "ζ = 1/2": [69, 76, 80, 93, 121, 141, 201, 202, 236, 254, 265, 286, 301, 326, 361, 417, 446, 459, 493, 537, 571, 611, 619, 623, 640, 696, 709]}, "(0, 0, ζ)": {"ζ = 0": [0, 0, 0, 102, 102, 152, 161, 229, 229, 274, 291, 291, 311, 311, 346, 384, 384, 499, 499, 531, 541, 541, 601, 675, 675, 705, 714], "ζ = 1/4*": [48, 48, 81, 101, 106, 155, 162, 215, 222, 280, 288, 298, 319, 322, 339, 395, 403, 501, 508, 534, 545, 567, 599, 661, 666, 700, 718], "ζ = 1/2": [77, 77, 97, 97, 130, 149, 159, 205, 205, 294, 294, 302, 320, 329, 329, 413, 413, 511, 511, 538, 589, 589, 595, 636, 636, 695, 720]}}, "density_of_states": {"bin_width_cm-1": 40, "percent_of_modes": [0, 7, 9, 7, 3, 7, 5, 9, 6, 1, 6, 4, 5, 4, 6, 7, 4, 7, 0]}, "mean_frequency_cm-1": 362, "mean_frequency_by_element_cm-1": {"Bi": 91, "Ga": 235, "Te": 257, "O": 447}, "debye_temperature_of_the_mean_frequency_K": 695, "widest_gap_cm-1": 0, "zero_point_energy_meV_per_atom": 67.4, "vibrational_free_energy_meV_per_atom": {"50 K": 67, "100 K": 65, "200 K": 55, "298 K": 38, "600 K": -50, "1000 K": -222}, "vibrational_entropy_J_per_K_mol_atoms": {"50 K": 1.8, "100 K": 5.6, "200 K": 13.3, "298 K": 20.1, "600 K": 35.0, "1000 K": 47.1}, "isochoric_heat_capacity_J_per_K_mol_atoms": {"50 K": 3.5, "100 K": 7.9, "200 K": 14.8, "298 K": 18.8, "600 K": 23.0, "1000 K": 24.2}, "isochoric_specific_heat_at_298_K_J_per_g_K": 0.338, "mean_on_site_force_constant_N_per_m": {"Bi": 140, "Ga": 281, "Te": 730, "O": 218}, "rms_displacement_along_one_axis_at_298_K_Å": {"Bi": 0.079, "Ga": 0.07, "Te": 0.06, "O": 0.083}, "rms_displacement_along_one_axis_at_0_K_Å": {"Bi": 0.032, "Ga": 0.037, "Te": 0.029, "O": 0.055}, "rms_displacement_by_axis_at_298_K_Å": {"Bi": {"c": 0.076, "perpendicular to c": 0.08}, "Ga": {"c": 0.081, "perpendicular to c": 0.064}, "Te": {"c": 0.066, "perpendicular to c": 0.057}, "O": {"c": 0.087, "perpendicular to c": 0.081}}}, "ground_state": {"method": "r²SCAN", "program": "dft", "energy_above_hull_meV_per_atom": 0, "magnetic_order": "none"}, "notes_on_the_results": {"notes": ["The zone's boundary is listed only where a wave doubles the cell. The softest mode there has 62% of its kinetic energy on Bi, 16% on Te, 12% on O and 10% on Ga, and moves the atoms mostly perpendicular to c. Bi moves furthest.", "The spectrum has no gap wider than 6 cm⁻¹.", "The remaining notes are on the crystal's structure and ground state.", "Without spin–orbit coupling, a wide gap in r²SCAN of an oxide of Bi is typically within about 10% of the measured edge of absorption."]}, "run_times": {"this_property": ["r²SCAN single point, 13 runs (9 atoms, 192 k-points): 15 to 23 s each on 4 vCPUs (AMD EPYC), summing to 4.2 min.", "r²SCAN single point, 5 runs (18 atoms, 96 k-points): 8 to 14 s each on 16 vCPUs (AMD EPYC), summing to 58 s.", "r²SCAN single point, 72 runs: from 9 s (18 atoms, 96 k-points) to 67 s (54 atoms, 32 k-points) on 16 vCPUs, summing to 35 min.", "r²SCAN DFPT permittivity and Born charges with their ground state (9 atoms, 96 k-points, further k-points of its own for the field's response): 29 s on 4 vCPUs (AMD EPYC).", "phonopy, phonon spectrum and thermal properties from given force constants (9 atoms): 3 s on 4 vCPUs (AMD EPYC).", "phonopy, phonon density of states from given force constants (9 atoms): 2 s on 4 vCPUs (AMD EPYC).", "phonopy, phonon dispersion from given force constants (9 atoms): 1 s on 4 vCPUs (AMD EPYC).", "Together these used 10 vCPU-hours."]}}